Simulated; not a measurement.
{"formula": "Ag3Cr3TiS8", "space_group": "Cm", "property": "orbital make-up of the electronic states", "method": {"name": "r²SCAN, with Löwdin's projections of the states", "program": "our DFT code", "known_error": "In our tests on 61 crystals, our DFT code and VASP agreed within 0.05 eV on a centre and 1 point on a share nine times in ten, but another choice of orbitals often changes a share by 10 to 60% of itself, and typically moves a centre by 0.1 eV, or by 0.3 for an early metal's d and 0.7 for a metal's p."}, "notes": ["Our DFT code projects the states on free atoms' orbitals, made orthogonal by Löwdin's method, and our own script averages over energy, so counts and shares are approximate.", "A shell's centre is the mean energy of the middle 80% of its filled states, over all its element's atoms, and its marks are the means around their 10% and 90% points. Its count includes its share of the bonds, so a formally empty shell has one too.", "The shares of the highest filled and the lowest empty state are means over any states that are degenerate with them. Those within 0.3 eV can differ, since a flatter band nearby can outweigh that state.", "The rest of the states lies in shells that aren't named, such as most elements' outer s, or in no orbital, as between the atoms. Most metals' empty p shells aren't projected on, so their neighbours' counts and shares take in part of that weight.", "The remaining notes are on the crystal's structure and ground state.", "r²SCAN can choose the wrong magnetic order, or give one to a crystal that really has none."], "caution": "The crystal's structure or ground state is in some doubt; see the notes after the results.", "structure": {"cell": {"a": 12.16, "b": 6.988, "c": 7.892, "beta": 121.06}, "sites": [["Ag", "2a", 0, 0, 0], ["Ag", "2a", 0.2659, 0, 0.072], ["Ag", "2a", 0.5414, 0, 0.9842], ["Cr", "2a", 0.8933, 0, 0.5272], ["Cr", "4b", 0.1446, 0.2517, 0.5314], ["Ti", "2a", 0.4145, 0, 0.5269], ["S", "2a", 0.1245, 0, 0.7179], ["S", "2a", 0.1664, 0, 0.3454], ["S", "2a", 0.6367, 0, 0.7419], ["S", "2a", 0.6651, 0, 0.3412], ["S", "4b", 0.3753, 0.2509, 0.725], ["S", "4b", 0.413, 0.2553, 0.3257]], "relaxed_in": "r²SCAN", "starting_structure": "a calculated one from the Alexandria database"}, "values": {"filled_shells": {"Ag 4d": {"electrons_per_atom": 9.8, "centre_eV": -3.58, "lower_mark_eV": -4.9, "upper_mark_eV": -1.9}, "Cr 3d": {"electrons_per_atom": 4.7, "centre_eV": -2.28, "lower_mark_eV": -5.6, "upper_mark_eV": -0.8}, "Ti 3d": {"electrons_per_atom": 2.6, "centre_eV": -3.19, "lower_mark_eV": null, "upper_mark_eV": -1.2}, "S 3p": {"electrons_per_atom": 4.7, "centre_eV": -3.2, "lower_mark_eV": -5.3, "upper_mark_eV": -1.0}}, "shares_within_0.3_eV_of_the_valence_band_top_percent": {"S 3p": 67, "Cr 3d": 18, "Ag 4d": 9, "Ti 3d": 4, "the rest": 3}, "shares_within_0.3_eV_of_the_conduction_band_bottom_percent": {"Ti 3d": 64, "Cr 3d": 16, "S 3p": 12, "Ag 4d": 1, "the rest": 7}, "shares_of_the_highest_filled_state_percent": {"S 3p": 82, "Ag 4d": 10, "Ti 3d": 5, "Cr 3d": 1, "the rest": 1}, "shares_of_the_lowest_empty_state_percent": {"Ti 3d": 62, "Cr 3d": 22, "S 3p": 7, "the rest": 9}}, "ground_state": {"method": "r²SCAN", "program": "our DFT code", "energy_above_hull_meV_per_atom": 14, "magnetic_order": "antiferromagnetic", "kind_of_order_is_decided_in_this_method": false}, "notes_on_the_results": {"notes": ["Part of Ti 3d lies far down, among the s bands, which pull its lower mark down to −8.1 eV, so that isn't given as a value.", "Energies are from the valence-band top, and states are counted down to −12 eV, or −17 for Cr 3d, Ti 3d and S 3p. A shell may have gaps between its marks, so its centre is a mean and needn't be a level. Weight in a distant band can pull a mark far out, and the centre too.", "The remaining notes are on the crystal's structure and ground state.", "The crystal's relaxation began in space group R-3m with 15 atoms in the primitive cell, and didn't keep that symmetry.", "Without a U, the gap in r²SCAN of a compound with moments on an open d shell can be several times too narrow."]}, "run_times": {"this_property": ["Our DFT code, r²SCAN single point with density of states (30 atoms, 75 k-points, 400-point k-mesh for the density of states, spin-polarised): 6.7 min on 16 vCPUs (AMD EPYC)."]}}